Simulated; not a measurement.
{"formula": "Ca8Ru3N8", "space_group": "C2/m", "property": "Mössbauer parameters", "of": {"nucleus": "99Ru"}, "method": {"name": "r²SCAN", "program": "dft", "known_error": "In our tests its isomer shifts missed 11 measured ones by 0.06 mm/s on average, of a range of 1.9."}, "notes": ["The parameters are for atoms at rest. Velocities are for the γ ray of 89.4 keV. The coupling is eQVzz, for the excited level's tabulated quadrupole moment Q of +231 mb (Stone, IAEA, INDC(NDS)-0833, 2021). A site's number counts its element's sites in the structure's order.", "The hyperfine field rests on the calculated magnetic order, leaves out its orbital and dipolar parts, which can be as large, and isn't given as a value. In our tests on two oxides, with parallel spins, it was 0.9 and 2.9 times the measured one.", "The isomer shift is against Ru metal, from the density at the nucleus by a straight line that is fitted to the measured shifts of 11 sites. Four of those are complex ions, which we calculated in salts of our own choice. We haven't compared this nucleus's calculated couplings with measured ones.", "The gradients are those of the magnetic state, whose order, uneven filling of the orbitals or slight distortion can give a site a gradient or an asymmetry that the structure's symmetry forbids.", "The gradient at Ru depends on how its open d shell is filled, which spin–orbit coupling, left out here, can change. In our tests on four salts of Fe with nearly degenerate d orbitals, the splittings were mostly 1.6 to 3 times too large.", "The remaining notes are on the crystal's structure and ground state.", "r²SCAN can choose the wrong magnetic order, or give one to a crystal that really has none."], "caution": "The crystal's structure or ground state is in some doubt; see the notes after the results.", "structure": {"cell": {"a": 17.967, "b": 4.964, "c": 7.23, "beta": 104.99}, "sites": [["Ca", "4i", 0.0998, 0, 0.4661], ["Ca", "4i", 0.1643, 0, 0.9732], ["Ca", "4i", 0.3017, 0, 0.6958], ["Ca", "4i", 0.4773, 0, 0.2556], ["Ru", "2a", 0, 0, 0], ["Ru", "4i", 0.3121, 0, 0.287], ["N", "4i", 0.0261, 0, 0.7742], ["N", "4i", 0.2144, 0, 0.3292], ["N", "4i", 0.3288, 0, 0.0494], ["N", "4i", 0.4016, 0, 0.5077]], "relaxed_in": "r²SCAN", "starting_structure": "a guess, made by putting other elements into a known structure and scaling its cell"}, "values": {"sites": {"Ru1": {"isomer_shift_mm_per_s": 0.44, "quadrupole_coupling_mm_per_s": -1.56, "Vzz_1e21_V_per_m2": -20.2, "asymmetry": 0.05, "Vzz_axis": "towards a neighbouring N", "contact_hyperfine_field_T": null}, "Ru2": {"isomer_shift_mm_per_s": 0.32, "quadrupole_coupling_mm_per_s": 0.78, "Vzz_1e21_V_per_m2": 10.1, "asymmetry": 0.04, "Vzz_axis": "at 16° to its shortest bond (to N)", "contact_hyperfine_field_T": null}}, "mean_isomer_shift_mm_per_s": 0.36}, "ground_state": {"method": "r²SCAN", "program": "dft", "energy_above_hull_meV_per_atom": 52, "magnetic_order": "antiferromagnetic"}, "notes_on_the_results": {"notes": ["At Ru1 the calculation gives a contact hyperfine field of size 0.2 T.", "At Ru2 the calculation gives a contact hyperfine field of size 11.1 T.", "By Löwdin's projections, Ru1's d orbitals hold 7.00 electrons, and dxy + dx²−y² − (dxz + dyz)/2 − dz² is +1.44, with z along the axis of Vzz; Ru2's d orbitals hold 6.85 electrons, and dxy + dx²−y² − (dxz + dyz)/2 − dz² is +0.79, with z along the axis of Vzz. These counts move charge from anions to cations, so they compare only between sites with like neighbours, and to about 0.03 electron. A positive imbalance makes Vzz more positive, but uneven p orbitals, which aren't counted, often outweigh it.", "The remaining notes are on the crystal's structure and ground state.", "Calculated moments can open a gap as narrow as this crystal's in one that is really a metal, as r²SCAN's do in TaSe₂, though a real gap may also be wider.", "The ground state leaves out spin–orbit coupling, which is strong on Ru, and can change or remove the moments, and with them the order and any gap."]}, "run_times": {"this_property": ["r²SCAN single point with electric field gradients, 2 runs (38 atoms, spin-polarised): 2.6 min (96 k-points) and 4.8 min (175 k-points) on 16 vCPUs (AMD EPYC).", "r²SCAN single point (38 atoms, 168 k-points, spin-polarised): 5.9 min on 16 vCPUs (AMD EPYC).", "Together these used 3.6 vCPU-hours."]}}